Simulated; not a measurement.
{"formula": "Rb3KCdCl6", "space_group": "R-3c", "property": "effective masses", "method": {"name": "r²SCAN+rVV10 without spin–orbit coupling or phonons, as the bare bands' conductivity masses, averaged over each edge's carriers at 300 K", "program": "The DFT code and BoltzTraP2 26.3.1", "known_error": "We have no test on bands as narrow as its holes', whose masses depend strongly on the functional, and whose real carriers often hop as small polarons, while in our tests the electrons' masses of 12 semiconductors were 8% off HSE06's."}, "notes": ["A carrier's mass is the harmonic mean over directions.", "The distance to the next band is the least at one k-point, among the states within 0.1 eV of the edge.", "Coordinates of k are in the reciprocal axes of the conventional cell.", "The remaining notes are on the crystal's structure and ground state.", "The gap of a halide in r²SCAN+rVV10 is typically 25 to 35% too narrow, by our tests."], "values": {"electron_mass_mₑ": 0.53, "electron_masses_by_direction_mₑ": {"in the ab plane": 0.54, "along c": 0.51}, "electron_density_of_states_mass_mₑ": 0.51, "effective_density_of_conduction_states_at_300_K_per_cm3": 9.2e+18, "conduction_bottom_at": "Γ", "distance_to_the_next_conduction_band_eV": 0.71, "hole_mass_mₑ": 7.0, "hole_masses_by_direction_mₑ": {"in the ab plane": 6.5, "along c": 8.5}, "hole_density_of_states_mass_mₑ": 11, "effective_density_of_valence_states_at_300_K_per_cm3": 9.5e+20, "valence_top_at": "zone-boundary point k = (0.5, 0.5, 0)", "distance_to_the_next_valence_band_eV": 0.0}, "structure": {"cell": {"a": 12.37, "c": 14.998}, "sites": [["Rb", "18e", 0.3755, 0, 0.25], ["K", "6a", 0, 0, 0.25], ["Cd", "6b", 0, 0, 0], ["Cl", "36f", 0.0269, 0.1855, 0.3964]], "relaxed_in": "r²SCAN+rVV10", "starting_structure": "a calculated one from the Materials Project"}, "ground_state": {"method": "r²SCAN+rVV10", "program": "dft", "energy_above_hull_meV_per_atom": 0, "magnetic_order": "none"}, "run_times": {"this_property": ["r²SCAN+rVV10 single point with band energies, 5 runs (22 atoms, 3×3×3 k-mesh): from 9 s (bands at 16 k-points) to 70 s (bands at 320 k-points) on 16 vCPUs (Intel Xeon), summing to 3.8 min.", "BoltzTraP2, band interpolation and Boltzmann transport (22 atoms, 13 bands, 350 irreducible k-points): 4 s on 4 vCPUs (AMD EPYC).", "Together these used 60 vCPU-minutes."]}}